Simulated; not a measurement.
{"step": "WOF4* + AlH3* → AlH3F* + WOF3*", "face": "W(110)", "about": "Part of a network of reactions for the thermal atomic layer deposition of W on itself. The slab was cut from the crystal at rev-vdW-DF2's lattice (a = 3.172 Å), and is 6.7 Å thick, with its lowest 50% of atoms held. In rev-vdW-DF2's tests of this slab with Cl, CO and an adatom, a finer k-mesh than the energies' moved an energy of adsorption by up to 0.04 eV (2.1%), a wider cell (where the site was the same) by 0.010 eV (0.5%), and more held layers by 0.02 eV (0.8%), where the percentages are of those energies' mean size.", "method": "Plane-wave PAW DFT in our DFT code. rev-vdW-DF2 made the structures and vibrations, from starts that learned potentials proposed, and r²SCAN+rVV10, optB88-vdW and RPBE are single points on those structures. optB88-vdW is close kin to rev-vdW-DF2, so their agreement shows little, and RPBE has no dispersion, so it binds large fragments too weakly. A star marks what is adsorbed. Each fragment is alone in its cell on a clean face, where a film that grows is crowded and rough. Energies are electronic, with no zero-point energy unless they say so. The slab is W64, with its lowest 32 atoms held, in a cell of 1.14 nm² by 25 Å, with a dipole correction. Its k-mesh is 3×3 for structures and 3×3 for energies, which are extrapolated from a Gaussian smearing of 0.2 eV. Each energy had a search for lower electronic states. rev-vdW-DF2's also tested for a magnet, and the other methods have spin only where it found one. Wavenumbers are with the slab held still, so by the reduced mass the stretch of a bond to one of its atoms is too low, by up to about half where that atom is much the lighter. Reactants and products are each at their lowest found, and apart, from runs that aren't among those timed here. For a metal complex that any cycle doses, a whole silane, H2, O2, O3 and N2O, that is only among the forms in which it lands from the gas. Atoms count as bonded within 1.22 times the sum of their covalent radii plus 0.1 Å, and hollows of different stacking aren't told apart.", "search": "The learned potential PET-MAD began 18 scans and 40 guesses with the bonds half made, and refined the lowest, which it also tried at 24 other places. Another learned potential climbed from 32 copies of the lowest tops. DFT tried 2 of the lowest paths, and a lower one may exist. Moves between sites and conformers are taken to be faster than the step. One calculator jumped between all these structures, which is the likely cause of any warning on its trajectory's energy.", "known_errors": ["Against 15 barriers of small molecules on Ru, Rh, Ir and NiAl, derived from measurements (three are those of functionals that match molecular beams, one of them RPBE), the mean absolute error was 0.41 eV (46% of the mean size) in rev-vdW-DF2, 0.50 (55%) in r²SCAN+rVV10, 0.35 (39%) in optB88-vdW and 0.16 (18%) in RPBE. On average rev-vdW-DF2 put the 7 from the gas 0.56 eV (77%) too low, the 5 splittings on the surface 0.29 eV (31%) too low and the 3 recombinations 0.28 eV (22%) too high. In rev-vdW-DF2, 29 differences between them of over 0.2 eV (0.87 on average) were 58% off, and 86% had the right sign. So rev-vdW-DF2 missed our pass mark (0.2 eV and 25%, with differences under 50% off and 85% right in sign). RPBE met it. Trends between faces are barely tested. No measured case had a halogen, a precursor or a large ligand, or was on Mo or a silicide.", "In all 26 whole reactions that were checked against tabulated enthalpies (of metal halides, carbonyls and RuO₄), all four methods put the way from the gaseous precursor to the film too far uphill, by a mean 1.6 to 1.9 eV a molecule (47% to 57% of the mean size). Their spread doesn't show this error, and how it's shared among the steps is unknown.", "A random 162 steps were searched again on PET-MAD alone, about three times as hard and from another seed. In rev-vdW-DF2 its top was over 0.1 eV lower (about 14% of a typical barrier) in 24, and that much higher in 11. Only 10 of the lower ones were converged saddles that lead to the products, and those were at most 0.5 eV lower.", "As a test of the program alone, VASP made r²SCAN+rVV10 single points on the same structures for 1099 steps of smaller fragments without spin. Its barriers differed from our DFT code's by a mean 0.004 eV (0.6% of their mean size), and by at most 0.03."], "outcome": "The top is a saddle that was converged on DFT's forces, with a negative curvature along its mode. DFT relaxations from its two sides gave the structures before and after it. Those could stop at 0.05 eV/Å, so either may be a shelf and no true minimum.", "top_above_the_reactants_eV": {"rev-vdW-DF2": 0.4, "r²SCAN+rVV10": 0.39, "optB88-vdW": 0.45, "RPBE": 0.74, "range": "0.35 eV, 71% of their mean size (0.06 eV without RPBE)"}, "reaction_energy_eV": {"rev-vdW-DF2": -1.72, "r²SCAN+rVV10": -1.8, "optB88-vdW": -1.71, "RPBE": -1.88, "range": "0.17 eV, 10% of their mean size (0.09 eV without RPBE)", "signs": "agree"}, "rates": {"about": "By transition-state theory, at kT/h over the highest in free energy of the top and the two sides, with no tunnelling, diffusion or count of equivalent paths. Where two fragments meet, a constant is per site, and is to be multiplied by both coverages. The adsorbate's atoms vibrate harmonically on a rigid slab, with imaginary modes and those under 50 cm⁻¹ raised to that, which understates the entropy of what is loosely bound.", "°C": [200, 300, 400], "forward": {"rev-vdW-DF2_zero_point_change_to_the_top_eV": -0.02, "rev-vdW-DF2_prefactor_over_the_top_at_300_°C_per_s": "9.2e+11", "log10_rate_constant_per_s": {"rev-vdW-DF2": [7.9, 8.6, 9.1], "r²SCAN+rVV10": [8.0, 8.7, 9.2], "optB88-vdW": [7.4, 8.2, 8.7], "RPBE": [4.3, 5.6, 6.6], "range": [3.7, 3.1, 2.6], "range_without_RPBE": [0.6, 0.5, 0.5]}}, "backward": {"rev-vdW-DF2_zero_point_change_to_the_top_eV": -0.06, "rev-vdW-DF2_prefactor_over_the_top_at_300_°C_per_s": "1.0e+12", "log10_rate_constant_per_s": {"rev-vdW-DF2": [-10.0, -6.1, -3.4], "r²SCAN+rVV10": [-10.7, -6.7, -3.9], "optB88-vdW": [-10.4, -6.5, -3.8], "RPBE": [-15.3, -10.5, -7.2], "range": [5.3, 4.4, 3.8], "range_without_RPBE": [0.7, 0.6, 0.5]}}}, "in_rev-vdW-DF2": {"apart": {"WOF4*": "W to 4 W; F to 1 W (×3); O to 1 W", "AlH3*": "Al to 3 W; H to 1 W (×2)", "AlH3F*": "Al to 3 W; H to 1 W (×3)", "WOF3*": "W to 4 W; F to 1 W (×2); O to 1 W"}, "along_the_path": {"before": {"eV_against_the_top_on_the_structures_mesh": -0.18, "parting_W1–F5_Å": 1.93, "forming_F5–Al7_Å": 3.52, "bonded": "W to 4 W; F to 1 W (×2); O to 3 W; Al to 3 W; H to 1 W (×3)"}, "top": {"eV_against_the_top_on_the_structures_mesh": 0.0, "parting_W1–F5_Å": 2.09, "forming_F5–Al7_Å": 2.39, "bonded": "W to 4 W; F to 1 W (×2); O to 3 W; Al to 4 W; H to 1 W (×3)"}, "after": {"eV_against_the_top_on_the_structures_mesh": -1.26, "parting_W1–F5_Å": 5.19, "forming_F5–Al7_Å": 1.66, "bonded": "W to 4 W; F to 1 W (×2); O to 3 W; Al to 3 W; H to 1 W (×3)"}}, "at_the_top": {"bonds_to_the_slab_Å": {"W1–W(s)": [2.63, 2.86, 2.86, 3.25], "F3–W(s)": [2.2], "F4–W(s)": [2.21], "O6–W(s)": [2.09, 2.11, 2.23], "Al7–W(s)": [2.56, 2.59, 2.86, 3.01], "H8–W(s)": [1.89], "H9–W(s)": [1.9], "H10–W(s)": [1.91]}, "own_bonds_Å": {"W1–F2": 1.9, "W1–F3": 2.06, "W1–F4": 1.98, "W1–F5": 2.09, "W1–O6": 2.05, "F5–Al7": 2.39, "Al7–H8": 1.75, "Al7–H9": 1.84, "Al7–H10": 1.74}, "bader_charge_e": -1.85, "bader_charges_e": {"W1": 1.89, "F2": -0.61, "F3": -0.69, "F4": -0.67, "F5": -0.75, "O6": -1.12, "Al7": 1.89}, "work_function_eV": {"clean": 5.02, "with_it": 5.01}, "d_band_centre_of_the_bonded_atoms_when_clean_eV": 0.0, "largest_move_of_a_slab_atom_Å": 0.18, "wavenumbers_cm-1": "155i 75 83 92 111 141 156 173 204 233 260 267 285 291 313 355 409 451 472 491 508 517 596 605 918 1064 1121 1224 1340 1353", "structure_Å": "W1 0.00 0.00 2.16; F2 1.05 0.90 3.46; F3 1.54 -1.37 2.32; F4 -1.04 -1.69 2.26; F5 -1.83 0.79 2.80; O6 -0.14 1.86 1.32; Al7 -3.59 2.20 1.99; H8 -4.49 0.70 1.89; H9 -5.10 3.26 2.01; H10 -2.44 3.49 1.91; W(s) -0.84 -1.74 0.05; W(s) -1.70 0.90 0.04; W(s) 1.94 -1.69 0.18; W(s) 1.13 0.89 -0.04; W(s) 0.13 3.50 0.04; W(s) -4.44 0.81 0.01; W(s) -5.38 3.48 0.15; W(s) -2.63 3.56 0.01"}}, "run_times": ["a search for a fragment's poses with the learned potential PET-MAD (70 atoms): 637 s on 16 vCPUs (AMD EPYC).", "a search for a step's saddles with the learned potential PET-MAD (74 atoms): 1,450 s on 16 vCPUs (Intel Xeon).", "rev-vdW-DF2 search for a saddle and its ends in our DFT code, with the learned potential PET-MAD choosing the steps, 2 runs (74 atoms): 1,779 to 2,323 s each on 16 vCPUs (Intel Xeon).", "rev-vdW-DF2 relaxation of a slab in our DFT code (64 atoms): 78 s on 16 vCPUs (Intel Xeon).", "rev-vdW-DF2 single point on a slab in our DFT code, with a search for lower electronic states, 3 runs (64 to 74 atoms): 122 to 485 s each on 16 vCPUs (AMD EPYC, Intel Xeon).", "r²SCAN+rVV10 single point on a slab in our DFT code, with a search for lower electronic states, 2 runs (64 to 74 atoms): 151 to 154 s each on 16 vCPUs (AMD EPYC).", "optB88-vdW single point on a slab in our DFT code, with a search for lower electronic states, 2 runs (64 to 74 atoms): 45 to 52 s each on 16 vCPUs (AMD EPYC).", "RPBE single point on a slab in our DFT code, with a search for lower electronic states, 2 runs (64 to 74 atoms): 29 to 90 s each on 16 vCPUs (AMD EPYC, Intel Xeon).", "searches for saddles and their ends with a learned potential, and not DFT (74 atoms): 28 s on one shared H100.", "rev-vdW-DF2 force constants of an adsorbate by finite differences in our DFT code, 2 runs (74 atoms): 1,153 to 1,470 s each on 16 vCPUs (Intel Xeon)."]}